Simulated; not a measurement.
{"material": "amorphous Si₄₂Al₃₄Mg₂₄ oxide", "nominal_atomic_percent": {"Al": 13.13, "Mg": 9.27, "O": 61.39, "Si": 16.22}, "how_its_cells_were_made": "The learned potential PET-MAD-S 1.6 cooled 6 melts of about 99 atoms (starting temperature 3800 to 4400 K) at 83 to 97 K/ps, with its pressure corrected to DFT's, to 45% of their starting temperature, and then to 300 K in a few ps. VASP, in r²SCAN+rVV10 without spin, then relaxed each glass's atoms and volume at 0 K. Springs kept the hot anions from pairing. So fast a quench leaves more disorder than a real glass has, and the composition may really crystallise or unmix.", "cell": "Number 1 of 6. One cell's values scatter about the glass's.", "atoms_in_the_cell": {"Al": 14, "Mg": 9, "O": 62, "Si": 16}, "structure": {"method": "A learned potential's quench, last relaxed in r²SCAN+rVV10 by our DFT code.", "cubic_cell_side_angstrom": 10.727, "positions_angstrom": {"Al": [[5.8, 0.08, 5.64], [1.76, 6.84, 2.73], [10.67, 1.76, 8.13], [7.12, 7.96, 7.67], [7.03, 9.92, 0.33], [6.72, 10.64, 8.54], [7.74, 9.47, 3.16], [8.2, 1.4, 4.44], [5.71, 5.28, 8.68], [3.94, 4.8, 2.88], [1.91, 4.13, 0.95], [10.0, 10.07, 1.02], [10.6, 2.78, 3.07], [10.47, 6.62, 7.96]], "Mg": [[3.69, 6.61, 0.32], [10.64, 10.28, 4.17], [8.22, 4.76, 8.96], [1.06, 9.36, 9.04], [6.74, 5.96, 3.47], [1.28, 1.48, 0.41], [3.28, 10.37, 4.27], [3.85, 10.37, 9.59], [5.39, 1.3, 2.39]], "O": [[9.37, 8.73, 3.43], [5.63, 8.83, 7.76], [10.52, 8.34, 7.71], [6.68, 3.98, 7.77], [7.78, 0.62, 9.91], [4.54, 8.63, 3.8], [7.19, 5.05, 5.45], [9.2, 3.81, 3.02], [6.34, 0.75, 7.1], [6.87, 4.48, 2.07], [5.99, 10.08, 1.98], [4.24, 9.95, 5.98], [4.85, 1.04, 4.4], [2.35, 5.23, 2.32], [5.35, 3.35, 5.67], [0.68, 3.02, 1.51], [8.62, 6.32, 4.06], [10.29, 8.71, 10.63], [8.1, 9.46, 7.96], [4.09, 6.01, 9.01], [0.41, 2.16, 6.55], [1.13, 3.0, 4.2], [9.64, 10.16, 5.82], [8.97, 6.92, 1.42], [7.21, 2.05, 3.06], [3.86, 1.37, 8.83], [5.56, 2.49, 0.91], [4.72, 6.01, 3.93], [4.83, 7.85, 1.12], [9.75, 1.25, 3.6], [1.29, 1.96, 9.2], [2.09, 10.21, 10.66], [3.25, 10.4, 2.3], [6.79, 7.94, 2.97], [2.07, 5.42, 10.45], [5.71, 10.16, 9.93], [10.13, 0.9, 0.23], [2.42, 7.34, 4.25], [3.01, 9.05, 8.25], [8.36, 2.82, 0.7], [6.97, 6.41, 8.39], [1.58, 0.4, 4.82], [2.2, 7.96, 1.44], [2.99, 2.33, 5.81], [0.67, 10.06, 2.11], [4.56, 4.99, 1.23], [7.23, 10.55, 4.51], [2.85, 2.85, 0.13], [9.45, 5.76, 6.79], [1.41, 6.11, 8.05], [9.34, 2.64, 9.02], [6.42, 4.63, 10.17], [9.49, 6.4, 9.52], [4.06, 3.18, 3.41], [10.43, 0.01, 8.3], [7.69, 8.36, 10.41], [7.92, 2.52, 5.74], [8.35, 10.13, 1.59], [2.9, 3.87, 8.37], [0.17, 6.56, 3.07], [4.12, 7.39, 6.22], [7.67, 7.6, 6.06]], "Si": [[8.87, 1.75, 10.32], [7.96, 3.23, 2.23], [4.26, 2.52, 4.87], [2.13, 9.61, 1.47], [5.39, 8.6, 2.36], [1.45, 1.94, 5.36], [9.62, 9.69, 7.32], [3.96, 7.31, 4.61], [8.34, 6.2, 5.69], [5.81, 4.03, 0.8], [9.47, 7.18, 2.95], [2.55, 5.36, 8.88], [9.07, 7.57, 10.64], [4.15, 8.78, 7.13], [2.85, 2.49, 9.23], [6.84, 3.6, 6.2]]}}, "density": {"method": "The volume that VASP's r²SCAN+rVV10 gave after the learned potential's quench.", "known_error": "It was 4% from the measured density (root mean square) in 45 oxide glasses and dense films.", "g_per_cm3": 2.74}, "thermal_conductivity": {"method": "Calculated by the harmonic theory of Allen and Feldman, in r²SCAN+rVV10 without spin, by our plane-wave PAW DFT code. That relaxed the cell's atoms again at its volume, to 0.003 eV/Å, and found its force constants by perturbation theory, at 500 eV and Γ. They were interpolated to 4×4×4 wavevectors, with the long-ranged forces of the Born charges. A mode's diffusivity sums its couplings to the others by the heat flux, and we gave that sum's delta function a Gaussian's standard deviation of 1.4 meV, which is four spacings of the lower half of the modes. The modes have Bose–Einstein statistics, and the structure is frozen at every temperature. Anharmonicity, the long free paths of sound waves, any electrons' heat and a film's interfaces are left out.", "known_error": "It usually reads low, and it failed its check on films. For about 55 bulk oxide glasses at room temperature, it gave a median 0.8 of the measured value, and 0.65 to 1.1 for eight in ten. About a quarter of those were measured as diffusivities, which we multiplied by our own heat capacities. For 19 oxide and nitride films the median was 0.8 too, but that range was 0.5 to 1.6, and it predicted the changes between one laboratory's films no better than assuming none. In–Zn and In–Ga–Zn oxides read 0.45 to 0.75, and no oxide of Hf or Zr could be checked. Other temperatures are nearly unchecked, and the cold values can be much lower still, as Si₃N₄'s was at 100 K.", "at_300_k_w_per_m_k": 1.04, "along_x_y_and_z_at_300_k_w_per_m_k": [1.12, 0.889, 1.13], "by_temperature_w_per_m_k": {"100 K": 0.488, "150 K": 0.705, "200 K": 0.857, "250 K": 0.965, "300 K": 1.04, "400 K": 1.15, "500 K": 1.21, "600 K": 1.25}}, "dielectric_response": {"method": "Perturbation theory in r²SCAN+rVV10 by our DFT code, on a shifted 2×2×2 mesh, with the ions' part from the harmonic modes at Γ. One soft mode can dominate that part in a cell.", "known_error": "These weren't themselves checked against measurements. In 356 oxide cells both constants were a median 2% above those of a method in VASP, whose static constant erred by about 25% against measured oxides. That one was 1.6 to 1.8 times too high for five of nine films with much La or Zr, and only 0.4 to 0.6 of the four highest measured constants, those of Nb₂O₅, SrTa₂O₆, LaLuO₃ and a bismuth borate.", "electronic_dielectric_constant": 2.53, "static_dielectric_constant": 6.74, "mean_born_charges_e": {"Al": 2.68, "Mg": 2.06, "O": -1.7, "Si": 3.08}}, "run_times": ["r²SCAN+rVV10 relaxation, perturbation theory with a field and Allen–Feldman sums in our DFT code (101 atoms): 434 s on 16 vCPUs (AMD EPYC)."]}